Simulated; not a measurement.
{"formula": "Np(P2S6)2", "space_group": "I4_1/a", "property": "effective masses", "method": {"name": "r²SCAN without spin–orbit coupling or phonons, as the bare bands' conductivity masses, averaged over each edge's carriers at 300 K", "program": "The DFT code and BoltzTraP2 26.3.1"}, "notes": ["A carrier's mass is the harmonic mean over directions.", "The distance to the next band is the least at one k-point, among the states within 0.1 eV of the edge.", "A density-of-states mass is that of one band with both spins which would hold as many carriers.", "The moments are held in their order, which a real crystal may have lost at 300 K. Another order, even of nearly the same energy, can halve or double a heavy mass.", "Values are capped at 50 mₑ. A heavier mass is only rough, and the interpolation's noise can make it far too light.", "In reality an actinide's 5f bands are much changed by spin–orbit coupling and by correlation, which are left out, so the figures for any edge that is made of them are only a rough guide.", "Coordinates of k are in the reciprocal axes of the conventional cell.", "The remaining notes are on the crystal's structure and ground state.", "A partly filled 5f shell has several states in r²SCAN, and a calculation can end in one that is up to 0.1 eV per atom above the lowest, with another gap and another ranking of the magnetic orders.", "The ground state's moments on neptunium are the spins alone, without the orbital moments that spin–orbit coupling brings. The real moments on neptunium, and their order, may be quite different, or they may vanish.", "r²SCAN puts the filled 5f levels of neptunium too high and the empty ones too low, so the real gap may be much wider than r²SCAN's.", "With spin–orbit coupling a gap in r²SCAN is usually too narrow, so it needn't be nearer the real one than the gap without.", "r²SCAN can choose the wrong magnetic order, or give one to a crystal that really has none."], "caution": "Some of these results are doubtful; see the notes after them.", "values": {"electron_mass_mₑ": 45, "electron_masses_by_direction_mₑ": {"in the ab plane": "over 50", "along c": 27}, "electron_density_of_states_mass_mₑ": 18, "effective_density_of_conduction_states_at_300_K_per_cm3": 2e+21, "conduction_bottom_at": "zone-boundary point k = (0.5, 0, 0.5)", "distance_to_the_next_conduction_band_of_its_spin_eV": 0.0, "distance_to_the_conduction_bottom_of_the_other_spin_eV": 0.97, "hole_mass_mₑ": 3.1, "hole_masses_by_direction_mₑ": {"in the ab plane": 14, "along c": 1.2}, "hole_density_of_states_mass_mₑ": 5.3, "effective_density_of_valence_states_at_300_K_per_cm3": 3e+20, "valence_top_at": "near k = (0.33, 0.33, 0)", "distance_to_the_next_valence_band_of_its_spin_eV": 0.0, "distance_to_the_valence_top_of_the_other_spin_eV": 0.07}, "structure": {"origin_choice": 2, "cell": {"a": 13.167, "c": 9.862}, "sites": [["Np", "4a", 0, 0.25, 0.125], ["P", "16f", 0.0063, 0.0662, 0.3807], ["S", "16f", 0.0635, 0.4194, 0.5745], ["S", "16f", 0.0833, 0.3665, 0.9034], ["S", "16f", 0.0919, 0.4282, 0.2267]], "relaxed_in": "r²SCAN", "starting_structure": "a measured one from the Crystallography Open Database"}, "ground_state": {"method": "r²SCAN", "program": "dft", "energy_above_hull_meV_per_atom": 0, "magnetic_order": "ferromagnetic", "kind_of_order_is_decided_in_this_method": false}, "notes_on_the_results": {"notes": ["Spin–orbit coupling, which is left out, takes much of r²SCAN's gap, so the real masses may be far from these, and even several times lighter.", "Electrons, whose edge lies at the zone-boundary point k = (0.5, 0, 0.5): 66 mₑ in the ab plane and 27.2 along c, with a harmonic mean of 44.8. Their density-of-states mass, that of one band with both spins which would hold as many carriers as all their valleys do, is 18.3 mₑ. At the edge's own wavevector, the next band of its spin lies 0.02 eV higher. Among the states within 0.1 eV of the edge, that vertical distance falls to zero. The other spin's edge lies about 0.97 eV higher.", "The gap of these bands, 1.23 eV, is well under HSE06's, 2.24, so their edges may be other states than the real ones, or have other shapes.", "The remaining notes are on the crystal's structure and ground state.", "Its volume ends 6% larger than in the measured structure from which it began, which is beyond the usual error.", "The magnetic order is undecided, since the lowest states are too close to rank with confidence. The spins lie 7.0 Å or more apart and hardly couple, so they would be paramagnetic at all but the lowest temperatures."], "on_the_method": {"known_error": "We have no test on magnets or on bands as narrow as its electrons' and holes', whose masses depend strongly on the functional, and whose real carriers often hop as small polarons."}}, "run_times": {"this_property": ["r²SCAN single point with band energies, 6 runs (34 atoms, 45 k-points, spin-polarised): from 56 s (bands at 2 k-points) to 5.6 min (bands at 320 k-points) on 16 vCPUs (AMD EPYC), summing to 19 min.", "BoltzTraP2, band interpolation and Boltzmann transport (34 atoms, 22 bands, 351 irreducible k-points): 6 s on 4 vCPUs (AMD EPYC).", "Together these used 5.0 vCPU-hours."]}}